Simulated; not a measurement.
{"formula": "TlBiMnF6", "space_group": "P-31c", "property": "magnetocrystalline anisotropy and orbital moments", "method": {"name": "r²SCAN with spin–orbit coupling, in the projected form, by second variation", "program": "dft", "known_error": "On insulators with first-row d³ or high-spin d⁵ ions in our tests, it missed the measured anisotropy by up to 0.35 meV per magnetic atom. On eight of those in the DFT code, second variation missed by up to 0.13 meV, which was half of that crystal's measured value, and gave the wrong sign for one with a tiny anisotropy. r²SCAN has no unique form for spins that can tilt. On 60 random magnets with small cells, in the DFT code but with older PAW data and coarser k-meshes, the spin–orbit part in its multicollinear form, which we trust less, differed from the projected form's by a median of 21%, and had the other sign for 6. In the projected form, second variation came within 10% of self-consistent runs for 56 of the 58 of those that had both."}, "notes": ["These values belong to the calculated collinear order, which may well not be the real one, and another order would have others.", "The anisotropy field is 2K/M, the magnetic hardness is √(K/μ₀M²), and the bound on the energy product is for a coercivity as large as that field.", "With so heavy an element, second variation can be a third off a self-consistent result.", "The anisotropy is for 0 K, and includes the dipolar energy. We haven't tested the orbital moments against measurements.", "The remaining notes are on the crystal's structure and ground state.", "In our tests on five chlorides and bromides, the gap in r²SCAN with a U was up to 1.5 eV too narrow. We have tested no fluoride, whose gap may be several eV too narrow.", "With spin–orbit coupling a gap in r²SCAN+U is usually too narrow, so it needn't be nearer the real one than the gap without.", "r²SCAN+U can choose the wrong magnetic order, or give one to a crystal that really has none."], "caution": "Some of these results are doubtful; see the notes after them.", "structure": {"cell": {"a": 6.008, "c": 11.139}, "sites": [["Tl", "2b", 0, 0, 0], ["Bi", "2c", "1/3", "2/3", 0.25], ["Mn", "2d", "2/3", "1/3", 0.25], ["F", "12i", 0.0179, 0.3878, 0.6473]], "relaxed_in": "r²SCAN+U (U = 1.7 eV on Mn)", "starting_structure": "a calculated one from the Alexandria database"}, "values": {"anisotropy_constant_MJ_per_m3": 0.1, "anisotropy_energy_meV_per_magnetic_atom": 0.11, "easy_axis": "c", "direction_is_clear_of_the_known_error": false, "anisotropy_field_T": 0.77, "magnetic_hardness_parameter": 1.07, "bound_on_the_energy_product_kJ_per_m3": 22, "spin_magnetisation_T": 0.33, "orbital_moments_μB": {"spins along c": {"Mn": 0.003}, "spins along [1 −1 0]": {"Mn": 0.004}}}, "ground_state": {"method": "r²SCAN+U", "program": "dft", "energy_above_hull_meV_per_atom": 94, "magnetic_order": "ferromagnetic", "kind_of_order_is_decided_in_this_method": false}, "notes_on_the_results": {"notes": ["Spin–orbit coupling is added to the collinear state by second variation. In r²SCAN the spin moments within atomic spheres are Mn 4.25, F 0.03 μB. This calculation leaves out the U, so its moments and gap differ from the ground state's. Without spin–orbit coupling, and on a rough k-mesh, the gap is about 3.1 eV.", "The easy axis comes out as c. Spins at right angles to it, along [1 −1 0], cost 0.112 meV per magnetic atom more, so K = 0.103 MJ/m³. In our tests on insulators semilocal functionals have missed by as much as this K, so which direction is easiest is in some doubt.", "In meV per magnetic atom, the energy along [1 −1 0] less that along c is made of +0.119 from spin–orbit coupling in second variation and −0.007 from the dipolar fields between the atoms (without a sample's shape). Half the change in each element's spin–orbit energy is Tl +0.003, Bi +0.097, Mn +0.036, F +0.002. That splits what two elements cause together equally between them, and would add up to the first part if second order were exact.", "Orbital moments are means over a site's atoms, projected on orthogonalised (Löwdin) atomic orbitals, in second variation, and positive where parallel to the atom's spin.", "The dipolar part is summed over the spin density of the run without spin–orbit coupling. It leaves out each atom's field on itself, taking an atom to be all the points that lie nearest to it. With touching spheres as the atoms, it would be −0.002 meV per magnetic atom, in place of −0.007.", "In its projected form, r²SCAN sees the spin density only along the direction that is being tested, so a tilt of the spins away from that direction has no exchange field.", "The finest k-mesh has 256 points, with a smearing of 0.05 eV. The directions are compared by their free energies at that smearing. The PAW data and the cutoff, of 627 eV, are the defaults of the DFT code.", "The remaining notes are on the crystal's structure and ground state.", "The magnetic order is undecided, since the lowest states are too close to rank with confidence.", "The gap depends on the order: in r²SCAN+U and on the same k-points, another state, with opposed spins and no net moment, has a gap that is 0.15 eV wider."]}, "run_times": {"this_property": ["r²SCAN single point (18 atoms, 32 k-points, spin-polarised): 15 s on 4 vCPUs (Intel Xeon).", "NumPy and SciPy, dipolar sum over the spin density: 22 s on 4 vCPUs (Intel Xeon).", "r²SCAN single point with force-theorem magnetic anisotropy, continued from the converged state, 2 runs (18 atoms, 32 k-points, spin-polarised): 66 s and 2.0 min (256-point k-mesh for the non-self-consistent bands) on 4 vCPUs (Intel Xeon).", "Together these used 15 vCPU-minutes."]}}